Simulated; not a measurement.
{"formula": "NaInTa(PO4)3", "space_group": "R3c", "property": "orbital make-up of the electronic states", "method": {"name": "r²SCAN, with Löwdin's projections of the states", "program": "our DFT code", "known_error": "In our tests on 61 crystals, our DFT code and VASP agreed within 0.05 eV on a centre and 1 point on a share nine times in ten, but another choice of orbitals often changes a share by 10 to 60% of itself, and typically moves a centre by 0.1 eV, or by 0.3 for an early metal's d and 0.7 for a metal's p."}, "notes": ["Our DFT code projects the states on free atoms' orbitals, made orthogonal by Löwdin's method, and our own script averages over energy, so counts and shares are approximate.", "A shell's centre is the mean energy of the middle 80% of its filled states, over all its element's atoms, and its marks are the means around their 10% and 90% points. Its count includes its share of the bonds, so a formally empty shell has one too.", "What a shell has below the lowest energy that is counted, as in the 2s bands of N, O and F, is left out, so its count can be short.", "Energies are from the valence-band top, and states are counted down to −12 eV, or −17 for In 5s. A shell may have gaps between its marks, so its centre is a mean and needn't be a level. Weight in a distant band can pull a mark far out, and the centre too.", "The shares of the highest filled and the lowest empty state are means over any states that are degenerate with them. Those within 0.3 eV can differ, since a flatter band nearby can outweigh that state.", "The rest of the states lies in shells that aren't named, such as most elements' outer s, or in no orbital, as between the atoms. Most metals' empty p shells aren't projected on, so their neighbours' counts and shares take in part of that weight.", "These states are calculated without spin–orbit coupling, which would split In 5p and Ta 5d.", "The remaining notes are on the crystal's structure and ground state.", "In a wide-gap oxide of Ti, V, Nb, Ta, Mo or W, the gap in r²SCAN is typically 0 to 15% below the measured edge of absorption, by our tests."], "values": {"filled_shells": {"In 5s": {"electrons_per_atom": 0.4, "centre_eV": -6.97, "lower_mark_eV": -8.9, "upper_mark_eV": -3.3}, "In 5p": {"electrons_per_atom": 0.8, "centre_eV": -4.9, "lower_mark_eV": -7.4, "upper_mark_eV": -1.8}, "Ta 5d": {"electrons_per_atom": 2.3, "centre_eV": -4.9, "lower_mark_eV": -8.5, "upper_mark_eV": -1.8}, "P 3p": {"electrons_per_atom": 1.0, "centre_eV": -5.14, "lower_mark_eV": -7.2, "upper_mark_eV": -2.3}, "O 2p": {"electrons_per_atom": 5.0, "centre_eV": -2.89, "lower_mark_eV": -6.8, "upper_mark_eV": -0.5}}, "shares_within_0.3_eV_of_the_valence_band_top_percent": {"O 2p": 98, "the rest": 2}, "shares_within_0.3_eV_of_the_conduction_band_bottom_percent": {"Ta 5d": 71, "O 2p": 19, "P 3p": 3, "the rest": 6}, "shares_of_the_highest_filled_state_percent": {"O 2p": 99, "the rest": 1}, "shares_of_the_lowest_empty_state_percent": {"Ta 5d": 72, "O 2p": 17, "P 3p": 2, "the rest": 8}}, "structure": {"cell": {"a": 8.777, "c": 22.171}, "sites": [["Na", "6a", 0, 0, 0.001], ["In", "6a", 0, 0, 0.1417], ["Ta", "6a", 0, 0, 0.3517], ["P", "18b", 0.0433, 0.3709, 0.4119], ["O", "18b", 0.0067, 0.2053, 0.6885], ["O", "18b", 0.0363, 0.1892, 0.4101], ["O", "18b", 0.1473, 0.4752, 0.7488], ["O", "18b", 0.1583, 0.4706, 0.4687]], "relaxed_in": "r²SCAN", "starting_structure": "a calculated one from the Materials Project"}, "ground_state": {"method": "r²SCAN", "program": "our DFT code", "energy_above_hull_meV_per_atom": 21, "magnetic_order": "none"}, "run_times": {"this_property": ["Our DFT code, r²SCAN single point with density of states (36 atoms, 4×4×4 k-mesh, 8×8×8 k-mesh for the density of states): 2.5 min on 16 vCPUs (Intel Xeon)."]}}